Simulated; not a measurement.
{"formula": "ZnAs2O4", "space_group": "P2_1/c", "property": "point defect", "of": {"defect": "Dy on Zn's site"}, "method": {"name": "r²SCAN+rVV10 supercell at one k-point, searched from several starting structures in PBEsol, corrected for its size, and set against HSE06's band edges, with the 4f electrons of Dy held in the core, as many as Dy³⁺ has", "program": "VASP 6.6.1, with our DFT code for the band edges and the permittivity, and pydefect 0.10.1 for the correction", "known_error": "This sort of defect wasn't checked systematically, but donors' levels deeper than 0.1 eV were 0.4 eV from measured ones on average, and anion vacancies' 0.6 eV; any level at which the 4f shell of Dy gains or loses an electron is missing, and so is any charge that needs one; formation energies were 0.5 eV off for Schottky and Frenkel pairs, nearly all in halides, and a like calculation of neutral oxygen vacancies was 0.8 eV off."}, "notes": ["Charges from +1 to −1 were calculated, in a supercell of 112 atoms whose images lie 10.0 Å apart. There, at one mean-value k-point, away from Γ, VASP relaxed ten defect structures with PBEsol, and then, with r²SCAN+rVV10, the best at each charge that the defect held. A relaxation stops, often at its first step in the second functional, once it is predicted to gain under 4 meV more in the first or 8 meV in the second, and that gain is counted. One that runs out of steps may have up to 50 meV left. The size correction (after Kumagai and Oba) uses a static permittivity of 6.7 to 9.8 by axis.", "The 4f electrons of Dy are held in the core, so any band edge, level or trapping that they would bring is left out.", "The remaining notes are on the crystal's structure and ground state.", "The gap in r²SCAN+rVV10 is typically 20 to 30% too narrow, by our tests."], "caution": "Some of these results are doubtful; see the notes after them.", "values": {"host_band_gap_eV": 4.84, "stable_charges": [1, 0, -1], "transition_levels": [{"charges": "+1/0", "above_valence_band_eV": 3.48, "below_conduction_band_eV": 1.36}, {"charges": "0/-1", "above_valence_band_eV": 3.63, "below_conduction_band_eV": 1.22}], "formation_energy_with_fermi_level_at_valence_band_top_eV": {"+1": -0.92, "0": 2.57, "-1": 6.19}, "formation_energy_with_fermi_level_in_mid_gap_eV": 1.51, "growth_for_these_energies": {"favours_the_defect": "most", "chemical_potentials_from_elements_at_0_K_eV": {"Dy": -7.54, "Zn": -1.4}, "in_equilibrium_with": ["elemental As", "solid DyAsO₄ from the Materials Project"]}, "unpaired_electrons_outside_4f_shells": {"+1": 0, "0": 1, "-1": 0}, "capture_of_a_carrier": {"charge_before": 0, "captures": "hole", "zero_phonon_line_eV": 3.48, "relaxation_energy_eV": 1.4, "mean_phonon_energy_meV": 41, "huang_rhys_factor": null, "classical_barrier_to_nonradiative_capture_eV": 0.77, "emission_peak_if_radiative_eV": 2.08, "emission_width_at_300_K_eV": 0.7}}, "structure": {"cell": {"a": 4.531, "b": 4.989, "c": 17.469, "beta": 91.07}, "sites": [["Zn", "4e", 0.2452, 0.0122, 0.2487], ["As", "4e", 0.0094, 0.7267, 0.0906], ["As", "4e", 0.4926, 0.7175, 0.9068], ["O", "4e", 0.0093, 0.2346, 0.8091], ["O", "4e", 0.1097, 0.6204, 0.9117], ["O", "4e", 0.3915, 0.6295, 0.0836], ["O", "4e", 0.496, 0.2372, 0.6936]], "relaxed_in": "r²SCAN+rVV10", "starting_structure": "a measured one from the Crystallography Open Database"}, "ground_state": {"method": "r²SCAN+rVV10", "program": "our DFT code", "energy_above_hull_meV_per_atom": 0, "magnetic_order": "none"}, "notes_on_the_results": {"notes": ["Aligned by the mean electrostatic potential, HSE06's valence-band top lies 0.53 eV below r²SCAN+rVV10's, and its conduction-band bottom 0.38 eV above r²SCAN+rVV10's, whose gap is 3.93 eV with the supercell's settings. Unless it is said below, a deep level stays put while those edges move, so its depth changes by that edge's shift.", "At a charge of +1, it has 5 O at 2.15 to 2.47 Å, where Zn had 4 O at 1.96 Å. At a charge of 0, with one unpaired electron and 58% of the atoms' spin on one As, it has 5 O at 2.19 to 2.29 Å, where Zn had 4 O at 1.96 Å, and lies 0.5 Å off the site, and one As atom has moved 0.7 Å away from the defect's site. At a charge of −1, it has 5 O at 2.17 to 2.32 Å, where Zn had 4 O at 1.96 Å, and lies 0.6 Å off the site, and one As atom has moved 1.0 Å away from the defect's site.", "At a charge of 0 the defect can capture a hole from the valence-band top, which frees 3.48 eV. The atoms then move, by 8.9 amu^½ Å in mass-weighted distance, and give 1.40 eV to phonons, so the emission peaks at 2.08 eV. Of that relaxation, 0.09 eV is the correction for the cell's size, mostly for the ions' polarisation beyond it. The motion and its forces are only those within the cell. By the forces that set off that motion, the phonons' mean energy is 41 meV, and so the Huang–Rhys factor is 34. That makes the band 0.57 eV wide at half its height in the cold, and 0.70 eV at 300 K. The two states' parabolas cross 0.77 eV up, which is the classical barrier to capture without light. Any error in HSE06's gap passes into these energies. Stiff modes rule the phonons' mean energy, and far softer ones the atoms' motion, so that Huang–Rhys factor can't be trusted. This isn't the light of a transition within Dy's own d or f shells, which wasn't calculated. The hole is taken from its band's edge, though by this method it first traps itself in this crystal, by 0.39 eV, which would lower the zero-phonon line by as much. In our tests in GaN, this method's emission peaks were 0.15 to 0.9 eV too low.", "O₂ is taken as no richer than at 1000 K and 1 bar, and all else is at 0 K. With the Fermi level less than 0.92 eV above the valence-band top its energy is below zero, so it would form until it had pushed the Fermi level back.", "The charge 0 is stable by only 0.07 eV, which is within this method's error, so it may not be stable at all. Only the nearest neighbours are listed, so longer bonds may be left out. HSE06 often makes so wide a gap too narrow, by a few tenths of an eV or, in the widest, by over 2 eV, so levels may lie further from one edge or both than is given, and one just inside the true gap may be missed. The edges' error also passes into the formation energies of charged states, and of those with a shallow or localised carrier.", "The remaining notes are on the crystal's structure and ground state.", "An estimate puts this formula's other structure higher. It rests on a stored DFT result in our DFT code's r²SCAN+D4, shifted by a fit to the scale of our DFT code's r²SCAN+rVV10. Only the shift depends on a structure that a learned potential relaxed."]}, "run_times": {"this_property": ["Our DFT code, r²SCAN single point, 2 runs (28 atoms): 12 s (24 k-points) and 58 s (96 k-points) on 4 vCPUs (Intel Xeon).", "Our DFT code, r²SCAN single point with band energies, 4 runs (28 atoms): from 17 s (50 k-points, bands at 4 k-points) to 98 s (24 k-points, bands at 32 k-points) on 4 vCPUs, summing to 4.3 min.", "Our DFT code, HSE06 single point with band energies (28 atoms, 18 k-points, bands at 2 k-points): 3.2 min on 16 vCPUs (Intel Xeon Platinum 8124M).", "Our DFT code, r²SCAN DFPT Γ-point phonons, permittivity and Born charges with their ground state (28 atoms, 24 k-points, further k-points of its own for the field's response): 3.6 min on 4 vCPUs (AMD EPYC).", "pydefect, finite-size charge corrections, 11 runs: 2 to 4 s each on 4 vCPUs (AMD EPYC), summing to 34 s.", "Its runs, timed or not, include those on the perfect crystal, and any on an element, but not those behind its hull of competing phases."]}}